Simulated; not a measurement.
{"material": "amorphous Si₈₆Ge₁₄ oxide", "family": "silicate glasses and oxynitrides", "design": {"base": "Si", "second": "Ge", "second_percent": 14, "third": null, "third_percent": 0, "fourth": null, "fourth_percent": 0, "nitrogen": 0}, "nominal_atomic_percent": {"Ge": 4.67, "O": 66.67, "Si": 28.67}, "method": "One cell of this glass, which learned potentials quenched from the melt and DFT then relaxed. One cell's values scatter about the glass's. Springs kept the hot anions from pairing. So fast a quench leaves more disorder than a real glass has, and the composition may really crystallise or unmix. VASP then calculated the cells in r²SCAN+rVV10 at one k-point, without spin. A cell counts as relaxed if no force is over 0.15 eV/Å. A learned potential proposes how the ions follow a strain or a field, and directions in which it slides are pinned. That can leave one cell's modulus a fifth too high. The moduli are Voigt's averages, an upper bound. Neighbours are counted within 1.32 times the cation's usual distance to its three nearest anions, and their means are over the cations. The mean bond length averages each kind of bond's median. The formation energy is from the elements' crystals and molecules, whose runs had their own cutoff and k-meshes, with no correction. The electrons' responses are plain r²SCAN's. The spectrum is of independent electrons on a finer mesh, with the empty bands raised by HSE06's shift. Tauc's line is fitted where α is 30,000 to 100,000 per cm, and no gap is given where it ends well below the cells' lowest transitions. The index is at 633 nm, from ε∞ in a finite field, with that spectrum's dispersion.", "check_against_measurements": {"summary": "Against measurements on dense films and bulk glasses of oxides and oxynitrides, this method's mean error, and its root-mean-square error in a change, were: density 1% low and 5% (45 cases); Young's modulus 18% low and 21% (29 cases); index 1% high and 3% (34 cases); dielectric constant κ 3% low and 37% (76 cases); Tauc gap 13% low and 23% (31 cases, and 1 with no value). Over amorphous materials of all sorts, they were 1% high and 2% for 50 bond lengths, and 1% high and 13% for 53 coordination numbers. No formation energy or thermal conductivity was compared.", "properties": {"density": {"bar": "met", "least_change_taken_as_resolved": "12%"}, "Young's modulus": {"bar": "missed, with an error in a change of 21% (23% among films), against a bar of 11% and 64% for predicting no change", "least_change_taken_as_resolved": "26%"}, "refractive index": {"bar": "missed, with an error in a change of 4.1% among films, against a bar of 3.5% and 19% for predicting no change", "least_change_taken_as_resolved": "7%"}, "dielectric constant κ": {"bar": "missed, with an error in a change of 37% (45% among films), against a bar of 15% and 90% for predicting no change", "least_change_taken_as_resolved": "57%"}, "Tauc gap": {"bar": "missed, with an error in a change of 23%, against a bar of 9% and 39% for predicting no change", "least_change_taken_as_resolved": "26%"}, "mean bond length": {"bar": "missed, with an error in a change of 2.7% among films, against a bar of 2% and 22% for predicting no change", "least_change_taken_as_resolved": "4%"}, "mean coordination number": {"bar": "missed, with an error in a change of 13% (15% among films), against a bar of 10% and 69% for predicting no change", "least_change_taken_as_resolved": "17%"}}}, "atoms_in_the_cell": {"Ge": 5, "O": 66, "Si": 28}, "density_g_per_cm3": 2.475, "youngs_modulus_gpa": 58.208, "mean_coordination": 4.03, "mean_bond_length_angstrom": 1.642, "formation_energy_ev_per_atom": -2.789, "static_dielectric_constant": 4.165, "refractive_index": 1.492, "bulk_modulus_gpa": 35.799, "shear_modulus_gpa": 23.681, "electronic_dielectric_constant": 2.2, "hse06_gap_between_levels_at_gamma_ev": 6.368, "failures": [], "structure_from_the_learned_potential": {"cubic_cell_side_angstrom": 11.44, "positions_angstrom": {"Ge": [[6.156, 9.559, 1.164], [7.524, 7.285, 7.503], [2.394, 7.623, 2.791], [6.799, 7.147, 10.597], [5.51, 4.392, 11.415]], "O": [[7.674, 5.899, 9.586], [6.108, 11.148, 0.415], [2.607, 6.461, 4.082], [9.84, 5.663, 2.188], [0.667, 1.241, 0.328], [8.896, 1.738, 3.986], [11.016, 5.862, 4.544], [2.937, 11.261, 7.774], [8.433, 5.615, 4.466], [8.337, 7.681, 11.337], [2.793, 9.136, 3.605], [8.355, 10.36, 10.878], [9.774, 4.692, 6.525], [0.88, 7.813, 1.86], [2.153, 2.534, 10.121], [7.428, 9.266, 2.334], [6.434, 10.536, 9.122], [11.363, 0.865, 4.224], [4.928, 5.152, 3.937], [4.727, 7.273, 5.478], [0.595, 5.485, 0.653], [4.622, 3.553, 10.167], [9.839, 9.27, 1.327], [4.672, 9.327, 1.998], [10.82, 3.325, 1.437], [10.536, 10.171, 7.872], [9.24, 0.886, 8.613], [10.362, 8.94, 10.189], [5.333, 9.597, 4.544], [1.62, 9.364, 8.927], [3.443, 5.182, 6.205], [5.974, 8.624, 11.153], [4.115, 0.082, 3.427], [4.369, 0.955, 5.899], [9.676, 4.936, 11.098], [5.061, 9.369, 7.123], [0.104, 3.284, 5.211], [7.101, 8.232, 6.082], [8.919, 8.075, 8.093], [2.981, 6.772, 1.311], [7.37, 5.66, 6.931], [9.713, 1.908, 10.984], [4.359, 2.631, 3.757], [6.291, 7.831, 8.795], [7.22, 4.006, 11.394], [4.093, 9.479, 9.478], [10.107, 0.821, 1.889], [0.387, 0.75, 9.151], [11.418, 7.594, 8.299], [6.428, 1.177, 4.454], [9.406, 10.519, 3.646], [2.525, 11.385, 10.386], [10.888, 1.114, 6.721], [9.412, 7.879, 3.554], [6.818, 3.389, 3.168], [2.469, 7.007, 7.976], [7.278, 1.299, 10.198], [4.829, 3.976, 1.517], [5.501, 6.125, 11.219], [2.686, 4.599, 8.678], [7.631, 3.355, 5.628], [1.892, 1.568, 6.037], [8.559, 3.421, 9.22], [0.9, 5.224, 6.795], [3.671, 2.31, 7.986], [1.551, 7.299, 10.519]], "Si": [[1.474, 6.839, 0.622], [8.306, 4.592, 10.319], [4.805, 1.203, 4.378], [5.242, 3.814, 3.068], [7.472, 2.409, 4.304], [8.29, 4.815, 5.881], [5.472, 9.331, 8.681], [9.943, 0.606, 3.472], [0.358, 1.717, 5.541], [10.583, 4.865, 0.997], [2.813, 10.404, 9.136], [1.413, 1.124, 10.358], [4.211, 9.916, 3.421], [3.318, 3.244, 9.261], [10.303, 8.73, 8.58], [9.691, 6.284, 3.669], [1.444, 7.769, 8.973], [9.023, 9.226, 2.733], [8.705, 1.893, 9.736], [2.375, 5.492, 7.384], [11.205, 4.773, 5.756], [5.553, 8.611, 5.781], [10.69, 1.843, 0.809], [7.013, 11.186, 10.501], [3.18, 1.179, 6.941], [10.662, 0.333, 8.101], [9.21, 9.047, 11.302], [3.938, 5.997, 4.896]]}}, "structure_relaxed_by_dft": {"cubic_cell_side_angstrom": 11.395, "positions_angstrom": {"Ge": [[6.106, 9.575, 1.172], [7.494, 7.202, 7.529], [2.374, 7.555, 2.813], [6.762, 7.162, 10.56], [5.502, 4.381, 11.366]], "O": [[7.666, 5.935, 9.507], [6.069, 11.171, 0.427], [2.594, 6.366, 4.081], [9.789, 5.633, 2.163], [0.607, 1.171, 0.323], [8.911, 1.733, 4.018], [10.967, 5.848, 4.524], [2.926, 11.197, 7.719], [8.391, 5.549, 4.449], [8.304, 7.684, 11.297], [2.779, 9.052, 3.652], [8.319, 10.371, 10.854], [9.742, 4.631, 6.493], [0.861, 7.748, 1.877], [2.102, 2.541, 10.129], [7.39, 9.27, 2.33], [6.396, 10.522, 9.094], [11.372, 0.856, 4.142], [4.962, 5.129, 3.954], [4.682, 7.244, 5.481], [0.615, 5.432, 0.656], [4.595, 3.523, 10.148], [9.812, 9.251, 1.34], [4.613, 9.333, 1.99], [10.753, 3.292, 1.421], [10.502, 10.137, 7.8], [9.198, 0.901, 8.53], [10.332, 8.959, 10.148], [5.348, 9.53, 4.508], [1.583, 9.331, 8.898], [3.458, 5.122, 6.215], [5.931, 8.628, 11.127], [4.039, 0.071, 3.492], [4.432, 0.99, 5.928], [9.665, 4.939, 11.015], [5.073, 9.353, 7.082], [0.142, 3.275, 5.149], [7.088, 8.126, 6.075], [8.853, 8.087, 8.084], [2.987, 6.741, 1.318], [7.328, 5.581, 6.923], [9.649, 1.924, 10.901], [4.372, 2.622, 3.761], [6.249, 7.812, 8.783], [7.217, 4.021, 11.31], [4.06, 9.425, 9.431], [9.977, 0.807, 1.863], [0.385, 0.762, 9.082], [11.351, 7.549, 8.27], [6.428, 1.116, 4.38], [9.385, 10.468, 3.672], [2.517, 11.349, 10.337], [10.874, 1.115, 6.643], [9.338, 7.834, 3.543], [6.833, 3.354, 3.143], [2.465, 6.993, 7.934], [7.226, 1.343, 10.113], [4.841, 3.981, 1.524], [5.474, 6.111, 11.15], [2.648, 4.596, 8.686], [7.57, 3.299, 5.624], [1.93, 1.544, 5.96], [8.533, 3.447, 9.118], [0.903, 5.197, 6.768], [3.606, 2.297, 7.991], [1.54, 7.263, 10.482]], "Si": [[1.478, 6.796, 0.628], [8.297, 4.612, 10.228], [4.803, 1.19, 4.383], [5.26, 3.799, 3.069], [7.462, 2.364, 4.287], [8.248, 4.751, 5.867], [5.447, 9.311, 8.645], [9.918, 0.592, 3.454], [0.399, 1.707, 5.464], [10.543, 4.836, 0.977], [2.788, 10.359, 9.091], [1.383, 1.112, 10.32], [4.173, 9.864, 3.442], [3.274, 3.236, 9.264], [10.258, 8.712, 8.542], [9.634, 6.244, 3.648], [1.426, 7.732, 8.936], [8.981, 9.196, 2.737], [8.656, 1.918, 9.642], [2.373, 5.467, 7.369], [11.171, 4.748, 5.722], [5.56, 8.556, 5.759], [10.598, 1.815, 0.788], [6.973, 11.191, 10.464], [3.188, 1.173, 6.914], [10.622, 0.343, 8.024], [9.179, 9.053, 11.265], [3.938, 5.945, 4.902]]}}, "run_times": ["melt and quench on the learned potential PET-MAD-S 1.6 (with VASP's single points, to correct its pressure), 6 runs (99 to 102 atoms): 6,043 to 8,438 s each on 4 vCPUs (AMD EPYC).", "r²SCAN+rVV10 relaxation in VASP, 6 runs (99 to 102 atoms): 420 to 2,054 s each on 16 vCPUs (AMD EPYC, Intel Xeon).", "r²SCAN response to a field in VASP, 4 runs (99 to 102 atoms): 1,317 to 1,893 s each on 16 vCPUs (AMD EPYC).", "r²SCAN+rVV10 force constants in VASP, 4 runs (99 to 102 atoms): 794 to 1,789 s each on 16 vCPUs (AMD EPYC, Intel Xeon).", "r²SCAN+rVV10 elastic constants in VASP, 6 runs (99 to 102 atoms): 1,362 to 2,485 s each on 16 vCPUs (AMD EPYC).", "HSE06 levels in VASP, 4 runs (99 to 102 atoms): 157 to 307 s each on 16 vCPUs (AMD EPYC).", "r²SCAN optical spectrum in VASP, 4 runs (99 to 102 atoms): 490 to 1,256 s each on 16 vCPUs (AMD EPYC).", "r²SCAN response to a field in VASP (again, by damped steps, as the Born charges had missed their sum rule) (99 atoms): 1,747 s on 16 vCPUs (AMD EPYC)."]}